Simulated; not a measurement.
{"formula": "Nd2Pd2O7", "space_group": "Fd-3m", "property": "effective masses", "method": {"name": "r²SCAN without spin–orbit coupling or phonons, as the bare bands' conductivity masses, averaged over each edge's carriers at 300 K", "program": "Our DFT code and BoltzTraP2 26.3.1"}, "notes": ["The distance to the next band is the least at one k-point, among the states within 0.1 eV of the edge.", "Real 4f levels, which are left out, can lie within the gap, and then take the place of a band edge.", "The remaining notes are on the crystal's structure and ground state.", "Nd is calculated as trivalent, with its 4f electrons held in the core, so their moment and levels are left out. Its PAW file is pslibrary's, regenerated with an added f projector that was set by agreement with VASP."], "caution": "Some of these results are doubtful; see the notes after them.", "structure": {"origin_choice": 2, "cell": {"a": 10.392}, "sites": [["Nd", "16c", 0, 0, 0], ["Pd", "16d", 0.5, 0.5, 0.5], ["O", "8a", 0.125, 0.125, 0.125], ["O", "48f", 0.4174, 0.125, 0.125]], "relaxed_in": "r²SCAN", "starting_structure": "a calculated one from the Alexandria database"}, "values": {"electron_mass_mₑ": 0.97, "electron_density_of_states_mass_mₑ": 1.6, "effective_density_of_conduction_states_at_300_K_per_cm3": 5.1e+19, "conduction_bottom_at": "Γ", "distance_to_the_next_conduction_band_eV": 0.0, "hole_mass_mₑ": 1.9, "hole_density_of_states_mass_mₑ": 5.9, "effective_density_of_valence_states_at_300_K_per_cm3": 3.6e+20, "valence_top_at": "X", "distance_to_the_next_valence_band_eV": 0.0}, "ground_state": {"method": "r²SCAN", "program": "our DFT code", "energy_above_hull_meV_per_atom": 0, "magnetic_order_without_4f_moments": "none"}, "notes_on_the_results": {"notes": ["Two bands meet at the conduction bottom, to within 5 meV.", "Two bands meet at the valence top, to within 5 meV.", "The gap of these bands, 0.93 eV, is well under HSE06's, 2.21, so their edges may be other states than the real ones, or have other shapes.", "The remaining notes are on the crystal's structure and ground state.", "In our tests on compounds of Rh, Ir, Pd, Pt or Au with oxygen or a halogen, so narrow a gap in r²SCAN was typically 45 to 65% narrower than HSE06's, which may itself be too wide."], "on_the_method": {"known_error": "These bands' gap is far from HSE06's, which our tests don't cover, and a light band's mass can then be off by a factor of two or more."}}, "run_times": {"this_property": ["Our DFT code, r²SCAN single point with band energies (22 atoms, 5×5×5 k-mesh, bands at 16 k-points): 17 s on 4 vCPUs (Intel Xeon).", "Our DFT code, r²SCAN single point with band energies, 4 runs (22 atoms, 5×5×5 k-mesh): from 15 s (bands at 96 k-points) to 43 s (bands at 320 k-points) on 16 vCPUs (Intel Xeon), summing to 1.9 min.", "BoltzTraP2, band interpolation and Boltzmann transport (22 atoms, 7 bands, 177 irreducible k-points): 5 s on 4 vCPUs (AMD EPYC).", "Together these used 33 vCPU-minutes."]}}